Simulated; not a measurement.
{"formula": "Hf2CSb", "space_group": "R-3m", "property": "Bader charges", "method": {"name": "r²SCAN, with Bader's analysis of the density", "program": "our DFT code", "known_error": "In our tests on over 100 crystals, our DFT code's and VASP's mean charges of an element differed by 0.01 e in the median, and by about 0.3 e at most, in perchlorates, where our DFT code's match a calculation with all the electrons."}, "notes": ["A Bader charge is not an oxidation state: in a salt it's usually smaller, and in an alloy it also counts how the atoms share the space.", "Our own script averages the atoms' charges, and gives any maximum of the density on a bond between two like atoms of a non-metal or metalloid to those atoms.", "Electrons between the atoms, as in an electride, count as an atom's unless the density has a maximum there.", "The values leave out spin–orbit coupling."], "structure": {"cell": {"a": 3.436, "c": 20.648}, "sites": [["Hf", "6c", 0, 0, 0.2768], ["C", "3a", 0, 0, 0], ["Sb", "3b", 0, 0, 0.5]], "relaxed_in": "r²SCAN", "starting_structure": "a calculated one from the Alexandria database"}, "values": {"mean_charges_e": {"Hf": 1.69, "C": -2.3, "Sb": -1.09}, "mean_basin_volumes_Å3": {"Hf": 13.6, "C": 14.9, "Sb": 28.4}}, "ground_state": {"method": "r²SCAN", "program": "our DFT code", "energy_above_hull_meV_per_atom": 99, "magnetic_order": "none"}, "notes_on_the_results": {"notes": ["The remaining notes are on the crystal's structure and ground state.", "Another structure of this formula, one from Alexandria in space group P6_3/mmc, lies 74 meV per atom below the crystal."]}, "run_times": {"this_property": ["Our DFT code, r²SCAN single point with Bader charges (4 atoms, 3,200 k-points): 42 s on 4 vCPUs (Intel Xeon)."]}}